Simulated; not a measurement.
{"formula": "Li3Pb2US6", "space_group": "C2/m", "property": "relaxed structure and formation energy", "method": {"name": "r²SCAN", "program": "dft", "known_error": "On compounds of Pa to Cm in our tests, with or without rVV10, it missed over 50 measured formation enthalpies by 0.07 to 0.08 eV per atom and 147 volumes by 2.2% on average. Its competing phases and elements may have used any of our builds. Put on one zero, their energies agreed within 0.13 meV per atom in nine of ten, but about one magnetic run in fifty ended in another state."}, "notes": ["A learned potential took the relaxation's first steps, and DFT finished it. No distortion of lower symmetry was looked for, except any that an order of spins or orbitals brings, so the crystal may be unstable against one.", "The values with spin–orbit coupling rest on a further run, with no atom moved and the spins started along c. All the others leave it out. With Pa to Cm we haven't tested the coupling's effect on the formation energy against measurement, and it can differ much between functionals and between programs.", "The hull is built from a list of measured and predicted phases of these elements, in the same method. Most of those were relaxed by a learned potential and then loosely by DFT, which in a few left the potential's cell as it was.", "In our tests the cohesive energies of Th to Cm missed by up to 1 eV per atom.", "Without spin–orbit coupling, which lowers free atoms of Tl, Pb, Bi and Po, the cohesive energy is too high.", "A label such as Li1 counts that element's sites, in the structure's order.", "The formation energy is relative to bcc Li, fcc Pb, α-U and orthorhombic S₈.", "Our list of phases has no other structure of this formula, so none was compared.", "A partly filled 5f shell has several states in r²SCAN, and a calculation can end in one that is up to 0.1 eV per atom above the lowest, with another gap and another ranking of the magnetic orders.", "The moments on uranium are the spins alone, without the orbital moment, which opposes the spin and is usually as large or larger. The real moments on uranium, and their order, may be quite different, or they may vanish.", "Uranium has no stable isotope, so this crystal is radioactive.", "Its gap is called direct or indirect in the zone of the magnetic cell, which is twice as large as the crystal's primitive cell and folds its bands. r²SCAN puts the filled 5f levels of uranium too high and the empty ones too low, so the real gap may be much wider than r²SCAN's.", "With spin–orbit coupling a gap in r²SCAN is usually too narrow, so it needn't be nearer the real one than the gap without.", "r²SCAN can choose the wrong magnetic order, or give one to a crystal that really has none."], "values": {"formation_energy_eV_per_atom": -1.274, "energy_above_hull_meV_per_atom": 12, "cohesive_energy_eV_per_atom": 4.07, "band_gap_eV": 1.44, "gap_is_direct": true, "least_direct_gap_eV": 1.44, "density_g_per_cm3": 5.32, "volume_Å3_per_atom": 22.54, "magnetic_order": "antiferromagnetic", "kind_of_order_is_decided_in_this_method": true, "net_moment_μB_per_formula_unit": 0.0, "formation_energy_with_spin_orbit_eV_per_atom": -1.239, "band_gap_with_spin_orbit_eV": 1.27, "dimensions_of_bonding": 3, "is_polar": false, "nearest_neighbours_Å": {"Li–S": 2.53, "U–S": 2.63, "Pb–S": 2.94}, "neighbours": {"Li1": "6 S (4 at 2.76 and 2 at 2.88 Å) [LiS₆ octahedron, angles 83 to 97°]", "Li2": "4 S (2 at 2.53 and 2 at 2.59 Å) [LiS₄, with angles of 92, 94, 99 and 171°]", "Pb": "6 S (2 at 2.94 and 4 at 2.95 Å) [PbS₆ octahedron, angles 79 to 98°]", "U": "6 S (2 at 2.63 and 4 at 2.64 Å) [US₆ octahedron]", "S1": "3 Li (2 at 2.53 and 1 at 2.88 Å), 1 U at 2.63 Å and 2 Pb at 2.95 Å", "S2": "2 Li at 2.59 and 2.76 Å, 1 U at 2.64 Å and 2 Pb at 2.94 and 2.95 Å"}, "shortest_distances_of_other_pairs_Å": {"Li–Li": 3.29, "Li–U": 3.66, "Li–Pb": 3.92, "Pb–Pb": 3.99}, "lowest_mixture_of_other_formulas": [{"formula": "Li3US4", "space_group": "P2/c", "share_of_atoms": 0.667, "formation_energy_eV_per_atom": -1.596, "structure_is_by_analogy": true}, {"formula": "PbS", "space_group": "Fm-3m", "share_of_atoms": 0.333, "formation_energy_eV_per_atom": -0.666, "structure_is_from": "the Materials Project"}], "energy_above_that_mixture_meV_per_atom": 12}, "structure": {"cell": {"a": 6.978, "b": 12.564, "c": 6.533, "beta": 109.21}, "sites": [["Li", "2a", 0, 0, 0], ["Li", "4g", 0, 0.369, 0], ["Pb", "4h", 0, 0.1728, 0.5], ["U", "2d", 0, 0.5, 0.5], ["S", "4i", 0.2645, 0, 0.7426], ["S", "8j", 0.2257, 0.353, 0.7563]], "relaxed_in": "r²SCAN", "before_relaxation": {"source": "a calculated one from the Alexandria database", "space_group": "C2/m", "cell": {"a": 6.991, "b": 12.637, "c": 6.529, "beta": 108.85}, "sites": [["Li", "2a", 0, 0, 0], ["Li", "4g", 0, 0.3713, 0], ["Pb", "4h", 0, 0.1735, 0.5], ["U", "2d", 0, 0.5, 0.5], ["S", "4i", 0.2629, 0, 0.7422], ["S", "8j", 0.2238, 0.3539, 0.7561]]}}, "notes_on_the_results": {"notes": ["Through its 6 S, Li1 shares edges with 4 Li, 4 Pb and 2 U, and corners with 4 Pb and 2 U. Through its 4 S, Li2 shares edges with 3 Li and 2 U, and corners with 8 Pb. Through its 6 S, Pb shares edges with 2 Li, 3 Pb and 3 U, and corners with 10 Li. Through its 6 S, U shares edges with 6 Li and 6 Pb, and corners with 2 Li."]}, "run_times": {"relaxation_and_ground_state": ["The learned potential PET-OMat, first guess at the structure, which DFT may not use (12 atoms): 8 s on 4 vCPUs (AMD EPYC).", "r²SCAN single point, 6 runs: from 5 s (12 atoms, 36 k-points, light settings) to 19 s (12 atoms, 40 k-points, spin-polarised, light settings) on 4 vCPUs, summing to 81 s.", "r²SCAN single point, 7 runs (spin-polarised): from 5 s (24 atoms, 20 k-points, light settings) to 23 s (24 atoms, 80 k-points) on 16 vCPUs, summing to 70 s.", "r²SCAN relaxation (12 atoms, 36 k-points, spin-polarised, 8 steps): 53 s on 16 vCPUs (Intel Xeon).", "r²SCAN single point with band energies, 3 runs (24 atoms, spin-polarised): from 7 s (12 k-points, bands at 9 k-points) to 38 s (80 k-points, bands at 5 k-points) on 16 vCPUs, summing to 66 s.", "r²SCAN+SOC single point with band energies, 2 runs (24 atoms, 12 k-points): 33 s (bands at 9 k-points) and 41 s (with a search for the band edges over many further k-points) on 16 vCPUs (Intel Xeon).", "Together these used 76 vCPU-minutes."]}}